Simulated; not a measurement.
{"formula": "SrGeO3", "space_group": "P-1", "property": "point defect", "of": {"defect": "Cl on O's site", "site": ["O", "2i", 0.42, 0.0971, 0.8444]}, "method": {"name": "r²SCAN supercell at one k-point, searched from several starting structures in PBEsol, relaxed in VASP, given its energies by single points in our DFT code, corrected for its size, and set against HSE06's band edges", "program": "VASP 6.6.1 for the supercells' structures, with our DFT code for their energies, our DFT code for the band edges and the permittivity, and pydefect 0.10.1 for the correction", "known_error": "Twenty donors' levels were 0.15 eV from measured ones on average, but the seven deeper than 0.1 eV were 0.4 off and the worst 1.4; formation energies were 0.5 eV off for Schottky and Frenkel pairs, nearly all in halides, and a like calculation of neutral oxygen vacancies was 0.8 eV off. All those tests but the oxygen vacancies' had VASP's energies for the supercells, and not our DFT code's. The cells weren't relaxed again in our DFT code, which would usually change the energies only slightly. A capture's relaxation and emission peak are more sensitive to that."}, "notes": ["Charges from +1 to −1 were calculated, in a supercell of 120 atoms whose images lie 11.7 Å apart. There, at one mean-value k-point, away from Γ, VASP relaxed 13 defect structures with PBEsol, and then, with r²SCAN, the best at each charge that the defect held. A relaxation stops, often at its first step in the second functional, once it is predicted to gain under 4 meV more in the first or 8 meV in the second, and that gain is counted. One that runs out of steps may have up to 50 meV left. The size correction (after Kumagai and Oba) uses a static permittivity of 8.2 to 10.4 by axis. Of three sites it is on the one that is lowest at a charge of +1, by 0.14 and 0.87 eV in PBEsol. Its other charges were started only there, and on another site its levels may differ. Of the 18 sites that O has, only three were calculated.", "The remaining notes are on the crystal's structure and ground state.", "The gap in r²SCAN is typically 20 to 30% too narrow, by our tests."], "structure": {"cell": {"a": 8.664, "b": 9.956, "c": 11.178, "alpha": 73.93, "beta": 89.95, "gamma": 77.87}, "sites": [["Sr", "2i", 0.0681, 0.1484, 0.1562], ["Sr", "2i", 0.1011, 0.1488, 0.5155], ["Sr", "2i", 0.2483, 0.4979, 0.0105], ["Sr", "2i", 0.2486, 0.5023, 0.5087], ["Sr", "2i", 0.4153, 0.8501, 0.3371], ["Sr", "2i", 0.4237, 0.8425, 0.9858], ["Ge", "2i", 0.0032, 0.4952, 0.7507], ["Ge", "2i", 0.1056, 0.7909, 0.2165], ["Ge", "2i", 0.2406, 0.2034, 0.861], ["Ge", "2i", 0.2546, 0.7949, 0.7108], ["Ge", "2i", 0.4, 0.2037, 0.359], ["Ge", "2i", 0.4972, 0.5068, 0.7487], ["O", "2i", 0.0037, 0.5866, 0.86], ["O", "2i", 0.0426, 0.4141, 0.4035], ["O", "2i", 0.0774, 0.8963, 0.635], ["O", "2i", 0.0903, 0.1094, 0.8434], ["O", "2i", 0.1234, 0.6265, 0.178], ["O", "2i", 0.1308, 0.7631, 0.3757], ["O", "2i", 0.1849, 0.3684, 0.7403], ["O", "2i", 0.2308, 0.8965, 0.1409], ["O", "2i", 0.2436, 0.76, 0.8708], ["O", "2i", 0.2507, 0.2393, 0.0035], ["O", "2i", 0.2732, 0.1024, 0.3294], ["O", "2i", 0.3148, 0.6288, 0.6745], ["O", "2i", 0.3675, 0.2398, 0.5009], ["O", "2i", 0.3836, 0.3672, 0.2382], ["O", "2i", 0.4015, 0.8937, 0.6467], ["O", "2i", 0.42, 0.0971, 0.8444], ["O", "2i", 0.4539, 0.5865, 0.3588], ["O", "2i", 0.4949, 0.4154, 0.903]], "relaxed_in": "r²SCAN", "starting_structure": "a measured one from the Crystallography Open Database"}, "values": {"host_band_gap_eV": 5.25, "stable_charges": [1, -1], "transition_levels": [{"charges": "+1/-1", "above_valence_band_eV": 3.94, "below_conduction_band_eV": 1.31}], "formation_energy_with_fermi_level_at_valence_band_top_eV": {"+1": -1.58, "0": 2.8, "-1": 6.3}, "formation_energy_with_fermi_level_in_mid_gap_eV": 1.04, "growth_for_these_energies": {"favours_the_defect": "most", "chemical_potentials_from_elements_at_0_K_eV": {"Cl": -2.13, "O": -2.74}, "in_equilibrium_with": ["elemental Ge", "solid SrGe₄O₉ from the Materials Project", "solid Sr₂GeO₃Cl₂ (structure by analogy)"]}, "capture_of_a_carrier": {"charge_before": -1, "captures": "hole", "zero_phonon_line_eV": 3.5, "relaxation_energy_eV": 1.71, "mean_phonon_energy_meV": 39, "huang_rhys_factor": null, "classical_barrier_to_nonradiative_capture_eV": 0.46, "emission_peak_if_radiative_eV": 1.78, "emission_width_at_300_K_eV": 0.76}}, "ground_state": {"method": "r²SCAN", "program": "our DFT code", "energy_above_hull_meV_per_atom": 0, "magnetic_order": "none"}, "notes_on_the_results": {"notes": ["Aligned by the mean electrostatic potential, HSE06's valence-band top lies 0.80 eV below r²SCAN's, and its conduction-band bottom 0.31 eV above r²SCAN's, whose gap is 4.14 eV with the supercell's settings. Unless it is said below, a deep level stays put while those edges move, so its depth changes by that edge's shift.", "The formation energies and levels are from single points in our DFT code with r²SCAN, at the same k-point, on the structures that VASP relaxed: the perfect cell's and the defect's at charges of +1, 0 and −1. The elements' energies are our DFT code's too, as the chemical potentials are. The structures, the spins, the orbitals that decide which states count and the relaxation that follows a capture are VASP's. So are r²SCAN's own gap and band edges above, and the energy by which the perfect crystal traps a carrier, which therefore compares only roughly with the energies here.", "The level (+1/−1) takes more than one electron at once (negative U), and there the charge 0 lies 0.45 eV higher.", "At a charge of +1, it has 1 Ge at 2.21 Å and 3 Sr at 2.91 to 3.08 Å, where O had 1 Ge at 1.73 Å and 3 Sr at 2.48 to 2.60 Å, and lies 0.5 Å off the site, and one Sr atom has moved 0.7 Å away from the defect's site. At a charge of −1, it has 3 Sr at 2.66 to 2.98 Å, 5 O at 2.78 to 3.18 Å and 1 Ge at 3.00 Å, where O had 1 Ge at 1.73 Å, 3 Sr at 2.48 to 2.60 Å and 1 O at 3.05 Å (of which 1 Sr is now 3.42 Å away and 1 Ge is now 3.42 Å away), and lies 2.0 Å off the site, and one O atom has moved 0.8 Å away from the defect's site.", "At a charge of −1 the defect can capture a hole from the valence-band top, which frees 3.50 eV. The atoms then move, by 12.3 amu^½ Å in mass-weighted distance, and give 1.71 eV to phonons, so the emission peaks at 1.78 eV. Of that relaxation, 0.34 eV is the correction for the cell's size, mostly for the ions' polarisation beyond it. The motion and its forces are only those within the cell. By the forces that set off that motion, the phonons' mean energy is 39 meV, and so the Huang–Rhys factor is 44. That makes the band 0.61 eV wide at half its height in the cold, and 0.76 eV at 300 K. The two states' parabolas cross 0.46 eV up, which is the classical barrier to capture without light. Any error in HSE06's gap passes into these energies. This capture is at the level (0/−1), 3.50 eV above the valence-band top and 1.75 eV below the conduction-band bottom. That isn't among the levels above, since the state at a charge of 0 misses being stable by 0.45 eV where it comes nearest. In that state, with one unpaired electron and 76% of the atoms' spin on one Ge, one Cl and one O, it has 1 Ge at 2.67 Å, 3 Sr at 2.72 to 3.27 Å and 3 O at 2.98 to 3.02 Å, where O had 1 Ge at 1.73 Å, 3 Sr at 2.48 to 2.60 Å and 1 O at 3.05 Å, and lies 1.0 Å off the site. Stiff modes rule the phonons' mean energy, and far softer ones the atoms' motion, so that Huang–Rhys factor can't be trusted. The hole is taken from its band's edge, though by this method it first traps itself in this crystal, by 0.95 eV, which would lower the zero-phonon line by as much. In our tests in GaN, this method's emission peaks were 0.15 to 0.9 eV too low.", "Cl₂ and O₂ are taken as no richer than at 1000 K and 1 bar, and all else is at 0 K. With the Fermi level less than 1.58 eV above the valence-band top its energy is below zero, so it would form until it had pushed the Fermi level back. The supercell's shape and volume were held, and the strain around this Cl reaches its images, so the formation energies may be too high or too low.", "At a charge of −1 it has moved so far that it is really an interstitial beside a vacancy. Only the nearest neighbours are listed, so longer bonds may be left out. HSE06 often makes so wide a gap too narrow, by a few tenths of an eV or, in the widest, by over 2 eV, so levels may lie further from one edge or both than is given, and one just inside the true gap may be missed. The edges' error also passes into the formation energies of charged states, and of those with a shallow or localised carrier."]}, "run_times": {"this_property": ["Our DFT code, r²SCAN single point (60 atoms, 12 k-points): 23 s on 4 vCPUs (Intel Xeon 6975P-C).", "Our DFT code, HSE06 single point with band energies (60 atoms, 8 k-points, bands at 1 k-point): 7.6 min on 32 vCPUs (Intel Xeon).", "Our DFT code, r²SCAN single point with band energies (60 atoms, 24 k-points, bands at 4 k-points): 90 s on 4 vCPUs (Intel Xeon 6975P-C).", "Our DFT code, r²SCAN DFPT Γ-point phonons, permittivity and Born charges with their ground state (60 atoms, 12 k-points, further k-points of its own for the field's response): 6.8 min on 16 vCPUs (AMD EPYC).", "pydefect, finite-size charge corrections, 13 runs: 2 to 3 s each on 4 vCPUs, summing to 31 s.", "Our DFT code, r²SCAN single point, 4 runs (120 atoms, 1 k-point): from 2.0 min (charged cell) to 6.0 min (spin-polarised) on 4 vCPUs (Intel Xeon), summing to 13 min.", "Its runs, timed or not, include those on the perfect crystal, and any on an element, but not those behind its hull of competing phases."]}}